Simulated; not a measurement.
{"material": "amorphous Si₃N₄", "defect": "interstitial Ni", "method": "These results are calculated by density functional theory, in the hybrid HSE06 unless a key names another functional. The film is modelled by 6 periodic cells, with no surface, which were chosen from 32 for a low energy, a wide gap and few dangling bonds. First learned NEP potentials quenched them from the melt at about 20 K/ps and a chosen density, with springs against gas molecules, and the learned PET-MAD-S 1.6 annealed those. r²SCAN then aged each by keeping whichever of over 100 local disturbances lowered it, and r²SCAN+rVV10 relaxed it to zero stress. Plain r²SCAN then relaxed its atoms once more. Each site is a random hollow of a cell. The film only relaxes about the defect, and isn't melted or annealed with it, so an impurity that was there during growth may be bonded otherwise. The search can move the defect by a bond or more, and to another place at each charge. Our plane-wave PAW DFT code relaxed each charge at fixed volume and spin, first in r²SCAN (500 eV) from distorted starts and from the neighbouring charges' structures, and then in HSE06 (450 eV) from the best of those, at Γ. Spin–orbit coupling and zero-point motion are left out. Charged cells have Kumagai and Oba's correction, and vertical levels that of Gake et al., both in our own code, with the film's dielectric constants from perturbation theory in r²SCAN, at Γ in one to three of its cells.", "known_error": "In our tests, mostly on vacancies, H and main-group guests in oxides and nitrides, a site's thermodynamic level in HSE06 moved by 0.05 eV in VASP at the same structures (root mean square), by 0.2 in a cell four times as large, and by 0.2 with 60% more starts, which moved a mean of six sites by 0.1. Most hardly moved, and a few by 1 eV or more. Those starts moved HSE06's vertical levels by 0.4 eV, and formation energies in both HSE06 and r²SCAN by 0.2, apart from two sites in Si₃N₄. Where we compared them, HSE06's gaps of such cells lay from about 1.5 eV under measured ones (SiO₂ and AlN) to about 1 over (Nb₂O₅), so whether a level near an edge is in a real film's gap isn't settled.", "check_against_measurements": "We found no measured level of an identified defect in an amorphous nitride. In HSE06, eleven vertical levels in amorphous oxides were 0.9 eV from measured absorption, photoemission and detrapping energies (root mean square), which misses our bar of 0.6, though an absorption also has the attraction that these leave out. The error in a change was 1.2 eV, against 2.1 for predicting none. HSE06's thermodynamic levels in two silicate glasses failed against redox potentials in melts: under 80% of pairs were in order, and changes were worse than predicting none. A melt compensates each charge and these cells don't, and the errors follow the defect's charge, by about 1 eV for each unit.", "definitions": "A level is the Fermi level at which two relaxed charges are equal in energy, whatever barrier lies between them. A vertical level keeps the atoms of its first charge, and has no attraction between electron and hole. Each method's edges are its own highest filled and lowest empty levels of the same cell with nothing added. They can be tail states, and they and the film's own traps can lie on the miscoordinated atoms that a fast quench leaves. U is the level at which a charge gains an electron less that at which it loses one. It is given only at sites where every carrier is on or beside the defect, and the spin on the Ni changes in both steps with no bond between anions made or broken, so its mean needn't be the difference of the mean levels. A carrier counts as spread if under about half of it lies in a sphere of 15 atoms' volume. So small a cell can't hold a shallow, hydrogen-like state. A state with no unpaired electron is spin-restricted. Each method has its own state of each charge, which is the lowest that it found, except that one with a spread carrier has to be 0.7 eV lower to count, and one with a carrier trapped elsewhere 0.5 eV. Charges that weren't tried can be lower, as the film itself can trap further carriers. A bond is any contact within 0.45 Å of the covalent radii's sum that no third atom bridges at over 80°. Formation energies have the Fermi level at the method's own valence edge, and exchange atoms with fcc Ni. They leave out what the glass itself gained, where undoing the defect shows a gain. If the Ni held all the change, its formal valence would be the charge. An atom's spin or share is that in its Voronoi cell.", "charges_tried": ["+3", "+2", "+1", "0"], "charges_left_out_as_too_large_for_the_cell": ["+4"], "site": "2 of 6", "place_angstrom": [0.49, 8.8, -0.1], "the_host_cells_atoms_by_number_of_bonds_in_r2scan": {"N": {"2": 1, "3": 60, "4": 3}, "Si": {"4": 46, "5": 2}}, "structure_before_relaxing_made_from_the_r2scan_host": {"lattice_angstrom": [[10.619, -0.158, -0.106], [-0.158, 10.69, -0.141], [-0.106, -0.141, 10.479]], "positions_angstrom": {"N1": [0.55, 4.46, 7.62], "N2": [4.6, 6.64, 1.6], "N3": [0.06, 0.04, 9.48], "N4": [8.17, 7.61, 5.54], "N5": [5.01, 1.41, 7.91], "N6": [9.99, 6.92, 7.73], "N7": [3.79, 0.19, 2.84], "N8": [1.54, 6.43, 2.78], "N9": [5.34, 2.45, 2.53], "N10": [9.63, 4.79, 9.61], "N11": [8.57, 9.39, 0.23], "N12": [2.85, 2.61, 3.83], "N13": [8.96, 4.4, 1.33], "N14": [6.06, 8.9, 1.23], "N15": [9.39, 5.34, 3.94], "N16": [0.97, 1.73, 7.36], "N17": [8.9, 1.53, 7.37], "N18": [7.3, 2.91, 9.3], "N19": [1.65, 4.62, 5.12], "N20": [2.07, 8.1, 8.61], "N21": [0.48, 9.07, 1.73], "N22": [0.34, 3.34, 2.8], "N23": [2.88, 5.61, 7.9], "N24": [4.03, 3.67, 6.18], "N25": [1.42, 6.94, 6.08], "N26": [4.28, 9.87, 5.14], "N27": [3.47, 9.45, 0.34], "N28": [5.15, 1.53, 4.97], "N29": [1.36, 10.52, 4.1], "N30": [-0.05, 8.21, 4.43], "N31": [8.09, 2.64, 3.16], "N32": [10.11, 2.69, 4.92], "N33": [9.4, 1.93, 0.3], "N34": [3.03, 3.09, 8.62], "N35": [6.72, 2.96, 6.47], "N36": [8.3, 8.12, 2.8], "N37": [1.63, 1.11, 1.49], "N38": [6.93, 7.29, 7.66], "N39": [3.98, 5.3, 3.74], "N40": [2.85, 8.22, 4.15], "N41": [4.43, 7.19, 9.51], "N42": [4.89, 9.41, 8.45], "N43": [5.58, 4.73, 8.1], "N44": [5.77, 7.71, 4.06], "N45": [2.2, 6.57, 0.4], "N46": [4.1, 1.62, 0.25], "N47": [9.72, 0.06, 5.54], "N48": [6.36, 5.55, 5.37], "N49": [7.35, 0.08, 9.34], "N50": [6.81, -0.2, 6.52], "N51": [6.74, 5.3, 2.7], "N52": [0.83, 9.57, 6.78], "N53": [9.88, 0.44, 2.74], "N54": [7.0, 0.95, 1.13], "N55": [2.98, 3.95, 1.55], "N56": [4.83, 7.48, 6.45], "N57": [7.17, 5.92, -0.07], "N58": [9.87, 6.99, 0.83], "N59": [8.34, 4.55, 7.32], "N60": [5.41, 4.22, 0.36], "N61": [8.78, 9.35, 7.65], "N62": [2.68, 0.18, 8.81], "N63": [6.59, 10.54, 3.47], "N64": [0.72, 2.88, 10.04], "Si65": [0.19, 9.79, 5.16], "Si66": [4.62, 8.1, 0.63], "Si67": [0.58, 10.62, 2.52], "Si68": [3.36, 0.32, 1.18], "Si69": [1.91, 2.86, 2.38], "Si70": [5.16, 2.37, 6.41], "Si71": [6.01, 0.01, 8.06], "Si72": [3.22, 4.07, 4.69], "Si73": [8.54, 7.73, 7.23], "Si74": [5.89, 0.03, 5.09], "Si75": [6.84, 1.52, 2.72], "Si76": [4.31, 8.19, 5.04], "Si77": [7.69, 1.59, 10.31], "Si78": [8.51, -0.06, 6.72], "Si79": [5.98, 5.63, 1.19], "Si80": [5.6, 5.83, 3.87], "Si81": [3.21, 9.35, 9.07], "Si82": [0.13, 4.29, 4.31], "Si83": [1.45, 7.29, 4.33], "Si84": [6.7, 8.83, 2.92], "Si85": [3.69, 1.57, 9.02], "Si86": [9.71, 1.98, 3.33], "Si87": [8.93, 9.93, 9.21], "Si88": [9.95, 3.58, 0.15], "Si89": [8.23, 4.39, 2.87], "Si90": [1.65, 5.39, 6.66], "Si91": [4.47, 3.08, 1.15], "Si92": [3.94, 4.32, 7.79], "Si93": [1.3, 3.11, 8.44], "Si94": [10.22, 1.64, 6.21], "Si95": [6.99, 10.07, 0.37], "Si96": [4.25, 1.71, 3.57], "Si97": [9.39, 8.5, 1.46], "Si98": [3.05, 5.73, 2.02], "Si99": [9.09, 7.19, 4.14], "Si100": [6.51, 7.19, 5.89], "Si101": [0.37, 1.46, 0.15], "Si102": [1.14, 0.17, 8.07], "Si103": [8.85, 5.76, 0.32], "Si104": [7.93, 2.86, 7.65], "Si105": [2.77, 6.66, 9.3], "Si106": [0.94, 7.31, 1.36], "Si107": [5.31, 7.75, 8.09], "Si108": [6.71, 4.64, 6.7], "Si109": [2.96, 9.94, 4.0], "Si110": [6.38, 4.36, 9.57], "Si111": [0.9, 7.96, 7.35], "Si112": [9.78, 5.19, 8.0], "Ni113": [0.49, 8.8, -0.1]}}, "gap_in_hse06_ev": 4.48, "gap_in_r2scan_ev": 3.59, "levels": [{"charges": "+3/+2", "above_valence_edge_in_hse06_ev": -0.24, "below_conduction_edge_in_hse06_ev": 4.72, "above_valence_edge_in_r2scan_ev": -0.72, "notes_on_hse06": ["Here it lies below the valence edge, so charge +3 is at best metastable.", "Here a carrier lies mainly on the film's atoms beyond the defect's first neighbours at charge +3, in a trap that the film has anyway or that the defect made."]}, {"charges": "+2/+1", "above_valence_edge_in_hse06_ev": 1.1, "below_conduction_edge_in_hse06_ev": 3.37, "above_valence_edge_in_r2scan_ev": 0.54}, {"charges": "+1/0", "above_valence_edge_in_hse06_ev": 2.29, "below_conduction_edge_in_hse06_ev": 2.19, "above_valence_edge_in_r2scan_ev": 1.03}], "vertical_levels": [{"from_charge": "+2", "to_charge": "+1", "above_valence_edge_in_hse06_ev": 2.06, "below_conduction_edge_in_hse06_ev": 2.42}, {"from_charge": "+1", "to_charge": "+2", "above_valence_edge_in_hse06_ev": -0.02, "below_conduction_edge_in_hse06_ev": 4.5, "notes_on_hse06": ["Here it lies within the valence band."]}, {"from_charge": "+1", "to_charge": "0", "above_valence_edge_in_hse06_ev": 3.94, "below_conduction_edge_in_hse06_ev": 0.53}, {"from_charge": "0", "to_charge": "+1", "above_valence_edge_in_hse06_ev": 0.52, "below_conduction_edge_in_hse06_ev": 3.96}], "u_by_charge_in_hse06_ev": {"+1": 1.19}, "states_in_hse06": [{"charge": "+3", "unpaired_electrons": 1, "carriers": "some trapped elsewhere in the film", "formation_energy_in_r2scan_ev": 0.63, "correction_included_in_hse06_ev": 2.33, "bonds_of_the_added_Ni": "N at 2.06, N at 2.07, N at 2.13, N at 2.17, N at 2.36 Å", "atoms_with_most_spin": [{"atom": "Ni113", "spin": 1.63}, {"atom": "N53", "spin": -0.73, "from_the_added_atom_angstrom": 4.4, "bonds": "Si at 1.72, Si at 1.72 Å"}, {"atom": "N45", "spin": 0.12, "from_the_added_atom_angstrom": 2.1, "bonds": "Si at 1.67, Si at 1.70, Ni at 2.13 Å"}, {"atom": "N47", "spin": -0.1, "from_the_added_atom_angstrom": 5.8, "bonds": "Si at 1.73, Si at 1.73, Si at 1.81 Å"}], "other_minima": [{"uncorrected_energy_over_this_in_hse06_ev": 0.0, "unpaired_electrons": 3}, {"uncorrected_energy_over_this_in_hse06_ev": 0.32, "unpaired_electrons": 1}], "unpaired_electrons_tried_in_either_method": [1, 3], "starts": {"HSE06": 5, "r²SCAN": 19}, "largest_force_ev_per_angstrom": 0.012, "relaxed_positions_of_atoms_that_moved_over_0.15_angstrom": {"N3": [0.16, -0.08, 9.52], "N20": [2.11, 8.21, 8.48], "N27": [3.33, 9.46, 0.27], "N45": [1.91, 6.9, 0.11], "N58": [9.81, 6.91, 0.98], "Si81": [3.33, 9.41, 8.95], "Si98": [3.2, 5.61, 2.33], "Si106": [0.88, 7.12, 1.4], "Ni113": [1.29, 8.9, -0.23]}}, {"charge": "+2", "unpaired_electrons": 2, "carriers": "on or beside the defect", "lowest_of_the_charges_tried_at_fermi_levels": "below 1.10 eV", "formation_energy_in_r2scan_ev": -0.09, "correction_included_in_hse06_ev": 1.2, "bonds_of_the_added_Ni": "N at 2.06, N at 2.07, N at 2.13, N at 2.18, N at 2.34 Å", "atoms_with_most_spin": [{"atom": "Ni113", "spin": 1.62}, {"atom": "N45", "spin": 0.12, "from_the_added_atom_angstrom": 2.1, "bonds": "Si at 1.68, Si at 1.70, Ni at 2.13 Å"}], "other_minima": [{"uncorrected_energy_over_this_in_hse06_ev": 0.47, "unpaired_electrons": 0}], "unpaired_electrons_tried_in_either_method": [0, 2], "starts": {"HSE06": 2, "r²SCAN": 20}, "largest_force_ev_per_angstrom": 0.041, "relaxed_positions_of_atoms_that_moved_over_0.15_angstrom": {"N3": [0.16, -0.07, 9.54], "N20": [2.11, 8.21, 8.48], "N27": [3.33, 9.47, 0.27], "N45": [1.91, 6.91, 0.12], "N58": [9.8, 6.93, 0.98], "Si81": [3.32, 9.42, 8.95], "Si98": [3.19, 5.61, 2.32], "Si106": [0.87, 7.16, 1.41], "Ni113": [1.28, 8.92, -0.24]}}, {"charge": "+1", "unpaired_electrons": 1, "carriers": "on or beside the defect", "lowest_of_the_charges_tried_at_fermi_levels": "above 1.10 eV and below 2.29 eV", "formation_energy_in_r2scan_ev": 0.45, "correction_included_in_hse06_ev": 0.42, "bonds_of_the_added_Ni": "N at 2.02, N at 2.08, N at 2.15, Si at 2.53 Å", "atoms_with_most_spin": [{"atom": "Ni113", "spin": 0.92}], "other_minima": [{"uncorrected_energy_over_this_in_hse06_ev": 0.44, "unpaired_electrons": 1}], "unpaired_electrons_tried_in_either_method": [1, 3], "starts": {"HSE06": 2, "r²SCAN": 12}, "largest_force_ev_per_angstrom": 0.024, "relaxed_positions_of_atoms_that_moved_over_0.15_angstrom": {"Ni113": [1.11, 9.15, -0.23]}}, {"charge": "0", "unpaired_electrons": 0, "carriers": "on or beside the defect", "lowest_of_the_charges_tried_at_fermi_levels": "above 2.29 eV", "formation_energy_in_r2scan_ev": 1.48, "bonds_of_the_added_Ni": "N at 1.94, N at 2.02, Si at 2.25, Si at 2.33, N at 2.36 Å", "unpaired_electrons_tried_in_either_method": [0, 2], "starts": {"HSE06": 1, "r²SCAN": 12}, "largest_force_ev_per_angstrom": 0.011, "relaxed_positions_of_atoms_that_moved_over_0.15_angstrom": {"N3": [0.23, 0.12, 9.47], "N20": [1.95, 8.09, 8.72], "N45": [2.21, 6.4, 0.39], "N49": [7.06, 0.1, 9.36], "N58": [9.83, 6.92, 0.98], "N61": [8.83, 9.31, 7.84], "Si78": [8.54, -0.06, 6.94], "Si87": [9.58, 9.35, 9.38], "Ni113": [1.06, 8.99, -0.16]}}]}